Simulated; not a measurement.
{"formula": "Hg2PuCl8", "space_group": "P-1", "property": "relaxed structure and formation energy", "method": {"name": "r²SCAN+rVV10", "program": "dft", "known_error": "On compounds of Pa to Cm in our tests, with or without rVV10, it missed over 50 measured formation enthalpies by 0.07 to 0.08 eV per atom and 147 volumes by 2.2% on average."}, "notes": ["A learned potential took the relaxation's first steps, and DFT finished it. No distortion of lower symmetry was looked for, except any that an order of spins or orbitals brings, so the crystal may be unstable against one.", "The values with spin–orbit coupling rest on a further run, with no atom moved and the spins started along c. All the others leave it out. With Pa to Cm we haven't tested the coupling's effect on the formation energy against measurement, and it can differ much between functionals and between programs.", "The hull is built from a list of measured and predicted phases of these elements, in the same method. Most of those were relaxed by a learned potential and then loosely by DFT, which in a few left the potential's cell as it was.", "In our tests the cohesive energies of Th to Cm missed by up to 1 eV per atom.", "The density takes Pu's mass number as 244.", "A label such as Cl1 counts that element's sites, in the structure's order.", "Our list of phases has no other structure of this formula, so none was compared.", "A partly filled 5f shell has several states in r²SCAN, and a calculation can end in one that is up to 0.1 eV per atom above the lowest, with another gap and another ranking of the magnetic orders.", "The moments on plutonium are the spins alone, without the orbital moment, which opposes the spin and is usually as large or larger. The real moments on plutonium, and their order, may be quite different, or they may vanish.", "Plutonium has no stable isotope, so this crystal is radioactive.", "r²SCAN+rVV10 can choose the wrong magnetic order, or give one to a crystal that really has none."], "caution": "Some of these results are doubtful; see the notes after them.", "structure": {"cell": {"a": 7, "b": 6.619, "c": 7.406, "alpha": 92.5, "beta": 99.06, "gamma": 116.08}, "sites": [["Hg", "2i", 0.5026, 0.218, 0.6569], ["Pu", "1a", 0, 0, 0], ["Cl", "2i", 0.2383, 0.2635, 0.2976], ["Cl", "2i", 0.2384, 0.795, 0.0143], ["Cl", "2i", 0.2434, 0.769, 0.5297], ["Cl", "2i", 0.2653, 0.309, 0.815]], "relaxed_in": "r²SCAN+rVV10", "before_relaxation": {"source": "a calculated one from the Alexandria database", "space_group": "P-1", "cell": {"a": 7.108, "b": 7.228, "c": 7.776, "alpha": 95.37, "beta": 97.73, "gamma": 116.44}, "sites": [["Hg", "2i", 0.4995, 0.2113, 0.6592], ["Pu", "1a", 0, 0, 0], ["Cl", "2i", 0.2273, 0.2534, 0.285], ["Cl", "2i", 0.2267, 0.8069, 0.0217], ["Cl", "2i", 0.2514, 0.772, 0.5212], ["Cl", "2i", 0.2633, 0.284, 0.8162]]}}, "values": {"formation_energy_eV_per_atom": -1.39, "energy_above_hull_meV_per_atom": 48, "cohesive_energy_eV_per_atom": 2.82, "band_gap_eV": 1.01, "gap_is_direct": false, "least_direct_gap_eV": 1.08, "density_g_per_cm3": 5.11, "volume_Å3_per_atom": 27.45, "magnetic_order": "ferromagnetic", "kind_of_order_is_decided_in_this_method": false, "net_moment_μB_per_formula_unit": 4.0, "formation_energy_with_spin_orbit_eV_per_atom": -1.395, "band_gap_with_spin_orbit_eV": 0.92, "dimensions_of_bonding": 2, "is_polar": false, "nearest_neighbours_Å": {"Hg–Cl": 2.39, "Pu–Cl": 2.57}, "neighbours": {"Hg": "6 Cl (2 at 2.39 to 2.43 and 4 at 2.74 to 3.10 Å, the nearest two 163° apart)", "Pu": "6 Cl (2 at 2.57, 2 at 2.58 and 2 at 2.69 Å) [PuCl₆ octahedron]", "Cl1": "1 Pu at 2.58 Å and 2 Hg at 3.07 and 3.10 Å", "Cl2": "1 Pu at 2.57 Å and 1 Hg at 2.83 Å", "Cl3": "2 Hg at 2.39 and 2.74 Å (89° apart)", "Cl4": "1 Hg at 2.43 Å and 1 Pu at 2.69 Å"}, "shortest_distances_of_other_pairs_Å": {"Hg–Hg": 3.61}, "lowest_mixture_of_other_formulas": [{"formula": "HgCl2", "space_group": "Pnma", "share_of_atoms": 0.545, "formation_energy_eV_per_atom": -0.845, "structure_is_from": "the Materials Project"}, {"formula": "PuCl4", "space_group": "C2/c", "share_of_atoms": 0.455, "formation_energy_eV_per_atom": -2.151, "structure_is_by_analogy": true}], "energy_above_that_mixture_meV_per_atom": 48}, "notes_on_the_results": {"notes": ["The lowest orders that were compared lie within 1 meV per magnetic atom of each other, so in this method the crystal would order only below about 10 K, if at all, unless other pairs of spins couple more strongly.", "Through its 6 Cl, Hg shares edges with 2 Hg, and corners with 4 Pu. Through its 6 Cl, Pu shares corners with 8 Hg.", "The strongest bonds, judged by their lengths, form layers, and the shortest contact between those is Hg–Cl at 3.07 Å.", "The formation energy is relative to solid Hg, distorted δ-Pu (not its usual form, antiferromagnetic in r²SCAN+rVV10, unlike the real metal) and Cl₂ molecules.", "The magnetic order is undecided, since the lowest states are too close to rank with confidence.", "The band gap is indirect, from the zone-boundary point k = (0, 0, 0.5) to the zone-boundary point k = (0.5, 0, 0). Both edges of the gap belong to the majority spin. The least direct gap within one spin lies at the zone-boundary point k = (0.5, 0, 0). r²SCAN puts the filled 5f levels of plutonium too high and the empty ones too low, so the real gap may be much wider than r²SCAN's, as it was by 1.5 to 2 eV in our tests of three dioxides. Here k is in the reciprocal axes of the conventional cell."]}, "run_times": {"relaxation_and_ground_state": ["The learned potential PET-OMat, first guess at the structure, which DFT may not use (11 atoms): 12 s on 4 vCPUs (AMD EPYC).", "r²SCAN+rVV10 single point, 16 runs (spin-polarised): from 33 s (11 atoms, 32 k-points, light settings) to 3.5 min (22 atoms, 32 k-points, light settings) on 16 vCPUs (Intel Xeon), summing to 19 min.", "r²SCAN+rVV10 single point, 5 runs (11 atoms, spin-polarised, light settings): from 77 s to 1.7 min (both of those: 24 k-points) on 4 vCPUs (Intel Xeon), summing to 6.9 min.", "r²SCAN+rVV10 relaxation, 6 runs (spin-polarised): from 99 s (11 atoms, 48 k-points, 2 steps) to 10 min (11 atoms, 36 k-points, 18 steps) on 16 vCPUs (Intel Xeon), summing to 30 min.", "r²SCAN+rVV10 single point with band energies, 4 runs (11 atoms, spin-polarised): from 60 s (3×3×3 k-mesh, bands at 19 k-points) to 2.5 min (160 k-points, bands at 155 k-points) on 16 vCPUs (Intel Xeon), summing to 7.4 min.", "r²SCAN+rVV10+SOC single point with band energies, 3 runs (11 atoms, 3×3×3 k-mesh): from 9.0 min (bands at 19 k-points) to 23 min (with a search for the band edges over many further k-points) on 16 vCPUs (Intel Xeon), summing to 42 min.", "Together these used 27 vCPU-hours."]}}